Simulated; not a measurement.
{"material": "amorphous SiO₂/largely crystalline HfO₂ with an oxide layer of 50% Y and 50% Zr", "family": "dipole layers between amorphous silica and largely crystalline hafnia", "design": {"dopant": "Y", "codopant": "Zr", "share": 50}, "added_cations_1e14_per_cm2": {"Y": 3.63, "Zr": 3.63}, "method": "Learned potentials made this structure. NEP89 quenched the two films, and PET-MAD relaxed them, and then, with every mass set to 25 u, melted the middle of the stack at 5000 K, held it at 3200 K for 4.5 ps, cooled it to 1400 K in 9 ps and then to 100 K, and relaxed it. r²SCAN at 500 eV (PAW, Γ point, dipole correction) then relaxed it for up to 12 steps, towards 0.12 eV/Å. Atoms tagged 0 stayed where the potentials put them, and those tagged 2 moved as one body. The undoped stacks' and crystalline oxides' values were calculated beforehand in the DFT code, with the same PAW files. A threshold shift is the vacuum step of a blank, which is the same stack with a layer of HfO₂, less this stack's.", "check_against_measurements": "This method missed its check: for six elements, differences between mean shifts were 0.32 V off, where 0.25 was allowed and predicting no change gives 0.44. That supports a large change's direction, and not its size. The other quantities are unchecked. Measured with Y alone, in other stacks: −0.14 V for 0.1 nm of its oxide, and −0.22 V for 0.7 nm (Zheng et al., IEEE Transactions on Electron Devices, 2022). No measured shift was compared for Zr.", "limits": "There is no silicon channel, gate metal or fixed charge, and the layer was put at the interface by hand. The potentials have no explicit long-range electrostatics. PET-MAD's energies favour large dipoles more than r²SCAN's do, so it probably exaggerates differences between layers. The slab's free faces can set its gap. The melt's height is fixed by an assumed volume for each oxide, which the added thickness mostly repeats.", "note": "This is one small glass. Its step scatters from glass to glass by 0.6 to 1.2 V, depending on the layer, so only the mean of many is a prediction. A state's shares are as the DFT code divides it among the atoms, and another division would give other shares.", "zero_of_the_shifts": "The blank only adds HfO₂ to HfO₂, which should shift nothing, yet its vacuum step lies 0.26 ± 0.05 V from that of the stack with no layer, for an unknown cause. So the zero of these shifts is unsure by about that much, and those from the blank were mostly more negative than the measured ones.", "threshold_shift_of_all_cells_V": {"mean": -0.286, "standard_error": 0.068, "cells": 128, "mean_from_the_stack_with_no_layer": -0.021}, "r2SCAN": {"vacuum_step_hafnia_less_silica_eV": 0.139, "slab_gap_eV": 3.904, "highest_filled_state_shares": {"O": 0.95, "Si": 0.0, "Hf": 0.05, "Y": 0.0, "Zr": 0.0}, "lowest_empty_state_shares": {"O": 0.64, "Si": 0.17, "Hf": 0.07, "Y": 0.04, "Zr": 0.08}, "threshold_shift_V": -1.137, "largest_force_left_eV_per_angstrom": 0.093, "dopants": {"Y": {"effective_coordination_number": 5.56, "oxygen_bond_angstrom": 2.314, "share_of_its_oxygens_on_Si": 0.45, "share_of_its_oxygens_on_Hf": 0.6}, "Zr": {"effective_coordination_number": 5.49, "oxygen_bond_angstrom": 2.085, "share_of_its_oxygens_on_Si": 0.32, "share_of_its_oxygens_on_Hf": 0.73}}, "Si_O_Si_bridges": 41, "oxygens_on_one_Si": 14, "O_O_bonds": 0}, "structure_from_the_learned_potentials": {"cell_angstrom": [10.5, 10.5, 30.0], "elements": "O O Si Si Si Si O Si O O O Si O O O O O O O O Si Si Si Si O O O O O O O Si O O O O O O Si O Si O O O Si Si Si Si O O Si Si Si O O O Si O O O O O O Si Si Si O O O O O O Hf O O O Hf O Hf O O Hf Hf O Hf O O O O Hf O Hf Hf O O O O O O O O O O O O O O O O Hf O O Hf Hf O Hf O O O O Hf Hf Hf O Hf Hf Hf Hf O O O O O O Hf O O O O Hf Hf O O Hf Y O Zr Y Y O O Zr O Y Zr O O O O Zr O O O O O O", "tags": "0100001111100111010100100100001000100110110110111110111110110001001100001121112222212221222111221122212121111112122221121212122112112221121121211111111111111111111111", "positions_angstrom": [[1.488, 1.186, 7.298], [3.734, 1.467, 10.342], [5.208, 3.607, 6.642], [2.001, 6.512, 8.863], [0.108, 1.765, 7.993], [2.524, 10.424, 7.072], [8.873, 2.95, 11.503], [7.266, 1.474, 16.985], [4.422, 5.023, 10.299], [0.615, 0.86, 14.618], [6.176, 9.007, 15.429], [10.142, 4.735, 8.292], [2.964, 9.984, 8.591], [9.371, 8.905, 11.05], [4.447, 9.525, 10.566], [7.68, 0.842, 18.459], [0.076, 7.246, 5.499], [5.35, 6.57, 14.183], [6.92, 10.474, 6.511], [6.613, 2.452, 14.081], [5.449, 0.636, 6.845], [6.545, 5.991, 6.784], [3.692, 6.189, 11.142], [3.738, 6.014, 6.507], [5.057, 3.62, 8.259], [4.354, 2.463, 12.856], [7.717, 6.801, 6.028], [5.443, 2.107, 6.165], [2.614, 6.814, 5.674], [1.752, 9.341, 6.14], [2.474, 6.924, 10.35], [5.653, 4.68, 9.322], [9.348, 0.839, 7.483], [1.266, 7.563, 7.867], [6.85, 8.995, 11.133], [9.539, 5.99, 7.472], [3.376, 6.123, 8.092], [3.161, 5.483, 12.496], [8.224, 4.284, 10.821], [9.103, 8.836, 6.614], [5.338, 8.708, 11.593], [0.093, 1.759, 9.621], [10.342, 3.314, 7.512], [8.283, 0.724, 15.956], [1.014, 0.396, 13.123], [9.23, 7.217, 6.428], [3.21, 1.998, 11.804], [5.155, 8.142, 14.506], [6.708, 3.958, 10.33], [9.125, 4.577, 9.537], [9.594, 1.631, 10.883], [4.172, 0.146, 9.47], [1.896, 4.397, 12.721], [0.659, 9.324, 12.916], [8.026, 5.301, 12.047], [9.133, 7.686, 13.468], [9.565, 9.015, 12.676], [7.96, 9.428, 8.708], [2.156, 3.235, 11.574], [8.325, 0.691, 10.549], [6.523, 4.466, 6.216], [3.907, 4.44, 6.079], [3.986, 0.092, 6.325], [8.097, 9.598, 10.311], [1.427, 7.761, 6.25], [8.323, 10.082, 7.281], [3.409, 0.72, 15.587], [2.459, 0.738, 12.537], [5.176, 6.732, 6.317], [1.083, 5.178, 8.903], [6.45, 5.825, 8.434], [5.37, 0.556, 8.464], [7.497, 1.592, 20.392], [2.084, 5.769, 16.07], [7.641, 4.283, 22.679], [6.29, 6.08, 16.774], [4.551, 8.772, 20.078], [9.765, 5.767, 20.83], [7.642, 8.064, 24.058], [0.646, 6.817, 22.477], [4.142, 4.288, 22.689], [5.892, 5.399, 22.962], [4.14, 8.067, 24.064], [7.943, 8.583, 17.831], [5.892, 0.155, 22.971], [0.642, 4.288, 22.688], [9.391, 1.518, 24.451], [5.924, 2.658, 20.354], [2.39, 1.523, 24.458], [4.141, 2.819, 24.082], [5.892, 1.52, 24.448], [1.006, 7.087, 20.449], [6.73, 7.128, 18.469], [0.963, 3.406, 19.654], [2.392, 9.215, 24.495], [2.391, 3.967, 24.501], [5.72, 1.115, 16.55], [0.38, 0.767, 18.439], [9.388, 3.963, 24.5], [0.644, 9.542, 22.678], [4.134, 1.57, 22.495], [3.929, 5.635, 18.033], [2.39, 6.772, 24.442], [3.523, 2.882, 19.158], [7.64, 1.565, 22.493], [9.043, 2.84, 20.171], [2.324, 0.733, 20.828], [5.948, 7.385, 20.265], [9.559, 6.496, 15.77], [4.262, 5.903, 16.131], [7.57, 5.115, 14.579], [4.13, 6.818, 22.478], [9.408, 9.827, 18.589], [0.643, 8.065, 24.063], [5.894, 9.211, 24.49], [2.392, 0.161, 22.976], [7.642, 9.538, 22.672], [0.509, 5.218, 12.612], [5.031, 8.293, 18.113], [4.14, 9.542, 22.678], [0.553, 1.59, 20.304], [0.641, 2.818, 24.083], [4.236, 1.498, 20.283], [9.393, 6.768, 24.43], [9.739, 4.534, 19.311], [9.392, 5.399, 22.962], [2.391, 5.405, 22.967], [0.972, 4.059, 15.844], [5.809, 0.031, 20.849], [5.895, 3.965, 24.501], [8.114, 5.593, 18.516], [4.216, 0.041, 18.846], [5.89, 6.771, 24.429], [0.643, 1.57, 22.496], [7.641, 2.816, 24.079], [0.975, 5.93, 18.717], [9.376, 0.236, 20.625], [9.39, 9.208, 24.488], [0.004, 8.318, 19.165], [8.143, 4.912, 16.539], [9.393, 0.155, 22.971], [2.38, 5.525, 20.884], [7.64, 6.811, 22.474], [4.771, 2.139, 14.892], [8.718, 1.825, 14.108], [4.656, 4.089, 15.244], [9.339, 5.664, 13.716], [0.922, 7.502, 17.064], [8.389, 8.891, 15.493], [3.908, 8.0, 15.568], [7.441, 3.071, 16.896], [4.366, 9.817, 16.907], [10.409, 1.221, 12.211], [5.957, 4.614, 13.327], [2.664, 4.609, 19.168], [2.693, 8.166, 20.255], [2.342, 9.38, 17.132], [8.678, 10.117, 13.489], [10.239, 9.435, 16.658], [1.39, 0.567, 16.532], [9.954, 4.22, 17.284], [5.023, 9.044, 13.138], [9.764, 3.781, 14.694], [1.708, 2.545, 16.771], [4.952, 7.147, 11.436], [2.031, 3.691, 14.144]]}, "structure_after_r2SCAN": {"cell_angstrom": [10.5, 10.5, 30.0], "elements": "O O Si Si Si Si O Si O O O Si O O O O O O O O Si Si Si Si O O O O O O O Si O O O O O O Si O Si O O O Si Si Si Si O O Si Si Si O O O Si O O O O O O Si Si Si O O O O O O Hf O O O Hf O Hf O O Hf Hf O Hf O O O O Hf O Hf Hf O O O O O O O O O O O O O O O O Hf O O Hf Hf O Hf O O O O Hf Hf Hf O Hf Hf Hf Hf O O O O O O Hf O O O O Hf Hf O O Hf Y O Zr Y Y O O Zr O Y Zr O O O O Zr O O O O O O", "tags": "0100001111100111010100100100001000100110110110111110111110110001001100001121112222212221222111221122212121111112122221121212122112112221121121211111111111111111111111", "positions_angstrom": [[1.488, 1.186, 7.298], [3.816, 1.506, 10.274], [5.208, 3.607, 6.642], [2.001, 6.512, 8.863], [0.108, 1.765, 7.993], [2.524, 10.424, 7.072], [8.902, 2.933, 11.458], [7.639, 1.226, 16.944], [4.404, 5.026, 10.256], [0.869, 0.703, 14.558], [6.542, 8.785, 15.339], [10.142, 4.735, 8.292], [2.964, 9.984, 8.591], [9.452, 8.79, 10.95], [4.496, 9.574, 10.604], [8.125, 0.64, 18.403], [0.076, 7.246, 5.499], [5.682, 6.402, 14.049], [6.92, 10.474, 6.511], [6.849, 2.168, 14.003], [5.449, 0.636, 6.845], [6.545, 5.991, 6.784], [3.73, 6.217, 11.109], [3.738, 6.014, 6.507], [5.057, 3.62, 8.259], [4.587, 2.432, 12.781], [7.717, 6.801, 6.028], [5.443, 2.107, 6.165], [2.614, 6.814, 5.674], [1.752, 9.341, 6.14], [2.485, 6.942, 10.336], [5.653, 4.68, 9.322], [9.348, 0.839, 7.483], [1.266, 7.563, 7.867], [6.92, 8.98, 11.12], [9.539, 5.99, 7.472], [3.376, 6.123, 8.092], [3.229, 5.543, 12.48], [8.254, 4.276, 10.804], [9.103, 8.836, 6.614], [5.408, 8.698, 11.572], [0.135, 1.759, 9.613], [10.342, 3.314, 7.512], [8.602, 0.428, 15.907], [1.186, 0.36, 13.019], [9.23, 7.217, 6.428], [3.392, 2.017, 11.765], [5.469, 7.957, 14.448], [6.703, 3.989, 10.369], [9.097, 4.565, 9.492], [9.671, 1.62, 10.902], [4.172, 0.146, 9.47], [2.054, 4.367, 12.633], [0.87, 9.309, 12.655], [8.133, 5.304, 12.015], [9.472, 7.549, 13.366], [9.78, 8.901, 12.56], [7.96, 9.428, 8.708], [2.37, 3.255, 11.473], [8.444, 0.63, 10.585], [6.523, 4.466, 6.216], [3.907, 4.44, 6.079], [3.986, 0.092, 6.325], [8.174, 9.556, 10.307], [1.427, 7.761, 6.25], [8.323, 10.082, 7.281], [3.78, 0.449, 15.482], [2.625, 0.757, 12.466], [5.176, 6.732, 6.317], [1.083, 5.178, 8.903], [6.45, 5.825, 8.434], [5.37, 0.556, 8.464], [8.046, 1.461, 20.318], [2.507, 5.546, 16.068], [8.233, 4.193, 22.585], [6.728, 5.893, 16.672], [5.098, 8.63, 20.076], [10.317, 5.664, 20.742], [8.233, 7.974, 23.964], [1.238, 6.727, 22.382], [4.733, 4.198, 22.594], [6.484, 5.309, 22.868], [4.731, 7.977, 23.969], [8.424, 8.357, 17.782], [6.483, 0.065, 22.876], [1.233, 4.198, 22.594], [9.983, 1.428, 24.356], [6.494, 2.538, 20.223], [2.982, 1.433, 24.364], [4.733, 2.729, 23.988], [6.483, 1.43, 24.354], [1.559, 6.973, 20.37], [7.179, 6.919, 18.401], [1.476, 3.259, 19.513], [2.983, 9.125, 24.4], [2.983, 3.877, 24.407], [6.071, 0.943, 16.531], [0.855, 0.595, 18.321], [9.979, 3.873, 24.406], [1.236, 9.452, 22.584], [4.725, 1.48, 22.401], [4.447, 5.509, 17.99], [2.982, 6.682, 24.347], [4.074, 2.759, 19.053], [8.232, 1.475, 22.399], [9.594, 2.698, 20.07], [2.885, 0.646, 20.728], [6.47, 7.214, 20.212], [9.766, 6.336, 15.642], [4.67, 5.71, 16.085], [7.845, 4.75, 14.509], [4.721, 6.728, 22.383], [9.882, 9.649, 18.515], [1.235, 7.975, 23.968], [6.485, 9.121, 24.396], [2.983, 0.071, 22.881], [8.233, 9.448, 22.577], [0.624, 5.08, 12.484], [5.51, 8.129, 18.08], [4.731, 9.452, 22.584], [1.096, 1.443, 20.183], [1.233, 2.728, 23.988], [4.795, 1.386, 20.186], [9.984, 6.678, 24.336], [10.235, 4.42, 19.244], [9.983, 5.309, 22.868], [2.983, 5.315, 22.872], [1.358, 3.873, 15.788], [6.381, -0.078, 20.759], [6.486, 3.875, 24.406], [8.511, 5.345, 18.477], [4.724, -0.117, 18.8], [6.481, 6.681, 24.334], [1.235, 1.48, 22.401], [8.233, 2.726, 23.984], [1.489, 5.811, 18.649], [9.932, 0.098, 20.522], [9.982, 9.118, 24.394], [0.522, 8.178, 19.076], [8.526, 4.696, 16.473], [9.984, 0.065, 22.877], [2.939, 5.408, 20.782], [8.231, 6.721, 22.38], [5.072, 1.927, 14.843], [8.974, 1.691, 14.168], [4.976, 3.88, 15.204], [9.538, 5.508, 13.672], [1.402, 7.358, 17.019], [8.766, 8.657, 15.431], [4.28, 7.768, 15.564], [7.921, 2.799, 16.753], [4.782, 9.615, 16.9], [10.546, 1.271, 12.214], [6.192, 4.39, 13.26], [3.161, 4.464, 19.085], [3.228, 8.074, 20.206], [2.767, 9.194, 17.109], [8.932, 9.979, 13.421], [10.675, 9.237, 16.562], [1.792, 0.354, 16.421], [10.404, 4.151, 17.217], [5.165, 8.921, 13.148], [10.084, 3.652, 14.696], [2.146, 2.332, 16.614], [5.006, 7.165, 11.302], [2.266, 3.615, 14.015]]}, "run_times": ["melt and quench of 2 cells with the learned potential PET-MAD, 64 runs (166 atoms): 2,063 to 6,118 s each on 4 vCPUs (AMD EPYC, Intel Xeon).", "r²SCAN relaxation, 128 runs (166 atoms): 125 to 1,102 s each on 16 vCPUs (AMD EPYC, Intel Xeon).", "HSE06 single point, 4 runs (166 atoms): 423 to 1,475 s each on 16 vCPUs (AMD EPYC, Intel Xeon)."]}